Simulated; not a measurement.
{"formula": "La2Te2S", "space_group": "Ibam", "property": "refractive index and optical absorption", "method": {"name": "r²SCAN+rVV10 by independent particles, moved to HSE06's gap, without excitons, local fields, phonons or spin–orbit coupling", "program": "dft", "known_error": "In our tests on 54 crystals with direct gaps over 1.2 eV, it missed the refractive index measured below the gap by 3% on average, while Abbe numbers were about a quarter too high, and absorption near the edge was often only half the measured."}, "notes": ["If p, d or f levels of Te form a band edge, spin–orbit coupling mixes them, which can brighten a weak or forbidden transition, though not one that parity forbids, and can shrink the spread between polarisations. r²SCAN+rVV10 misplaces the f levels of La, so the transitions from or to them are unreliable.", "Coordinates of k are in the reciprocal axes of the conventional cell.", "The remaining notes are on the crystal's structure and ground state.", "Without spin–orbit coupling, a narrow gap in r²SCAN+rVV10 of a compound of Sb, Te, Hg or Tl can be too wide as well as too narrow.", "With spin–orbit coupling a gap in r²SCAN+rVV10 is usually too narrow, so it needn't be nearer the real one than the gap without."], "caution": "Some of these results are doubtful; see the notes after them.", "structure": {"cell": {"a": 8.091, "b": 12.441, "c": 6.613}, "sites": [["La", "8j", 0.233, 0.1064, 0], ["Te", "8j", 0.1383, 0.3564, 0], ["S", "4a", 0, 0, 0.25]], "relaxed_in": "r²SCAN+rVV10", "starting_structure": "a calculated one from the Alexandria database"}, "values": {"refractive_index_at_long_wavelengths": 2.77, "electronic_permittivity": 7.66, "refractive_index_at_589_nm": 3.21, "refractive_index_at_589_nm_by_polarisation": {"along a": 3.03, "along b": 3.43, "along c": 3.16}, "birefringence_at_long_wavelengths": 0.125, "birefringence_at_589_nm": 0.402, "abbe_number": null, "onset_of_direct_absorption_at_1_per_μm_eV": 1.99, "onset_above_band_gap_eV": 1.24, "onset_of_direct_absorption_at_10_per_μm_eV": 2.88, "direct_absorption_at_589_nm_per_μm": 2.9, "efficiency_of_an_ideal_solar_cell_0.5_μm_thick_by_direct_absorption_percent": 6.8}, "ground_state": {"method": "r²SCAN+rVV10", "program": "dft", "energy_above_hull_meV_per_atom": 70, "magnetic_order": "none"}, "notes_on_the_results": {"notes": ["Every transition is moved up by 0.35 eV, which makes the least direct gap 1.20 eV, as in HSE06. The band gap in HSE06 is 0.76 eV, and without phonons nothing is absorbed between the two.", "The transition across r²SCAN+rVV10's least direct gap, at the zone-boundary point k = (0, 1, 0), is forbidden or nearly so: its Kane energy 2|p|²/m is under 0.01 eV. The first transition at that point whose mean Kane energy is 1 eV or more lies 1.58 eV higher.", "Direct absorption that is under 1 per μm, but can still matter in a thick piece, begins at the least direct gap of 1.20 eV.", "Some polarisation reaches 1 per μm at 1.95 eV, and at 2.46 eV all of them do, a spread of 0.51 eV. By axis, it is first reached at 2.46 eV along a, 1.99 eV along b and 1.95 eV along c.", "Up to 8 eV, the mean ε₂, smoothed by 0.1 eV, has peaks of 10 at 4.0 eV and 11 at 5.7 eV.", "Light of 589 nm lies above the direct gap, so the index there is the real part of a complex one, which we haven't tested and which can change fast with the wavelength. The mean index rises by 0.1950 from 656 to 486 nm, for an Abbe number of 11.3, which doesn't count, since the crystal absorbs at or near those wavelengths.", "Sunlight (AM1.5G) offers 57.3 mA/cm² above the band gap of 0.76 eV, of which a film 500 nm thick on a mirror, with no reflection at its front, absorbs 16.7 by direct transitions. With only the radiative loss of a perfect absorber with that gap, a film's efficiency would be 6.8%. With so indirect a gap a real film also absorbs with a phonon's help, as silicon does, and could be far more efficient.", "Spin–orbit coupling, which is left out, narrows the least direct gap by 0.13 eV, and may move the onsets by as much.", "The onsets share the error of HSE06's gap. In our tests on 27 semiconductors to which it gave under 1 eV, HSE06 missed the measured gap by 0.2 eV on average.", "The remaining notes are on the crystal's structure and ground state.", "Another structure of this formula, one from Alexandria in space group Cmc2_1, lies 30 meV per atom below the crystal."]}, "run_times": {"this_property": ["HSE06 single point with band energies (10 atoms, 48 k-points, bands at 1 k-point): 21 s on 16 vCPUs (AMD EPYC).", "r²SCAN+rVV10 single point with independent-particle optics (10 atoms, 120 k-points, 60-point k-mesh for the optics, 166 bands, k·p interpolation between the k-points): 94 s on 4 vCPUs (AMD EPYC).", "r²SCAN+rVV10 single point with independent-particle optics (10 atoms, 120 k-points, 1 k-point for the optics, 65 empty bands): 47 s on 4 vCPUs (AMD EPYC).", "Together these used 15 vCPU-minutes."]}}